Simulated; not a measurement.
{"formula": "BiTeI", "space_group": "P3m1", "property": "relaxed structure and ground state", "method": {"name": "r²SCAN+D4", "program": "dft", "in_general": "The crystal is relaxed with density functional theory in a plane-wave PAW code, using r²SCAN+D4, with spin. That is r²SCAN, a meta-GGA functional, with the D4 correction for dispersion forces. DFT starts from a learned potential's guess (PET-MAD or PET-OMat) where that lies near the starting structure, and from the starting structure too where the guess goes far. A few collinear magnetic orders are tried wherever a moment survives, and the relaxation keeps the starting symmetry unless such an order lowers it. All this is at 0 K, for perfectly ordered crystals, without zero-point energy, spin–orbit coupling or a Hubbard U. D4 adds an attraction between pairs of atoms, whose strength goes by their elements, their numbers of neighbours and their estimated charges, and a term for triples. For many elements the pairs' strength can change abruptly with the number of neighbours, which put steps of up to 40 meV per atom in the energies of their measured crystals as we scaled the cells. Such steps turned up with Be, Na, Mg, K, Ca, Cr, Mn, Fe, Co, Ni, Rb, Sr, Tc, Ru, Pd, In, Sn, Cs, Ba, Eu, Re, Os, Tl and Pb, though seldom with some of them. Smaller ones, of up to about 7 meV per atom, also turned up with some of the other elements, most often Mo and W.", "caveats": ["Spin–orbit coupling, which is left out, may narrow or close this gap. In our tests on 266 insulators with bismuth, pooled over methods from PBE and r²SCAN to hybrids and G₀W₀, it took 0.45 eV off the gap in the median, and up to 1.7.", "It is sometimes given in P3, a subgroup of this structure's P3m1."]}, "structure": {"cell": {"a": 4.373, "c": 7.075}, "sites": [["Bi", "1a", 0, 0, 0], ["Te", "1b", "1/3", "2/3", 0.2395], ["I", "1c", "2/3", "1/3", 0.7037]], "relaxed_in": "r²SCAN+D4", "starting_structure": "a calculated one from the Materials Project", "before_relaxation": {"space_group": "P3m1", "cell": {"a": 4.396, "c": 7.223}, "sites": [["Bi", "1a", 0, 0, 0], ["Te", "1b", "1/3", "2/3", 0.2345], ["I", "1c", "2/3", "1/3", 0.7102]]}}, "values": {"volume_Å3_per_atom": 39.05, "density_g_per_cm3": 6.57, "formation_energy_eV_per_atom": -0.416, "band_gap_eV": 1.51, "least_direct_gap_eV": 1.55, "magnetic_order": "none"}, "notes_on_the_results": {"notes": ["Relaxed BiTeI: space group P3m1, 3 atoms in the primitive cell, 39.05 Å³ per atom, 6.57 g/cm³", "Neighbours: Bi has 3 Te at 3.04 Å and 3 I at 3.28 Å [BiTe₃I₃ octahedron, angles 84 to 92°]. Te has 3 Bi at 3.04 Å. I has 3 Bi at 3.28 Å.", "The strongest bonds, judged by their lengths, form layers, and the shortest contact between those is Te–I at 4.14 Å.", "Formation energy: −0.416 eV per atom, from rhombohedral Bi (space group R-3m), trigonal Te (space group P3_121) and solid I₂ (space group Cmce).", "Magnetism: no moments survive from a start with parallel spins.", "Band gap (r²SCAN+D4): 1.51 eV, indirect, from a point near k = (0.04, 0.03, 0.5) to A. At their nearest, the two edges' k-points lie 0.10 Å⁻¹ apart. The least direct gap is 1.55 eV, at A. Spin–orbit coupling, which is left out, may narrow or close this gap. In our tests on 266 insulators with bismuth, pooled over methods from PBE and r²SCAN to hybrids and G₀W₀, it took 0.45 eV off the gap in the median, and up to 1.7. Here k is in the reciprocal axes of the conventional cell."]}, "run_times": {"this_calculation": ["r²SCAN+D4 single point (3 atoms, 108 k-points, spin-polarised): 15 s on 4 vCPUs (Intel Xeon).", "r²SCAN+D4 relaxation, 2 runs (3 atoms): 26 s (108 k-points, 7 steps) and 2.1 min (450 k-points, 4 steps) on 4 vCPUs (Intel Xeon).", "r²SCAN+D4 single point with band energies, 6 runs (3 atoms, 108 k-points): from 3 s (bands at 4 k-points) to 20 s (bands at 68 k-points) on 4 vCPUs (Intel Xeon), summing to 67 s.", "Together these used 16 vCPU-minutes."]}}